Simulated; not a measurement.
{"formula": "FeAl2", "space_group": "I4/mmm", "property": "plasma frequency and Fermi velocity", "method": {"name": "r²SCAN", "program": "The DFT code and BoltzTraP2 26.3.1", "known_error": "In our tests on 28 metals, its plasma frequencies missed the measured ones by 13% in the median and were mostly too high, most of all in the magnets Fe and FeSn, at 1.7 and 2.6 times the measured."}, "notes": ["These are the figures of the magnetic order that is given, and can change much with that order.", "The remaining notes are on the crystal's structure and ground state.", "r²SCAN can give a metal moments that are too large, or that the real one lacks, and can choose the wrong order."], "caution": "Some of these results are doubtful; see the notes after them.", "values": {"plasma_frequency_eV": null, "rms_fermi_velocity_1e5_m_per_s": null, "resistivity_times_mean_free_path_1e-16_ohm_m2": null}, "structure": {"cell": {"a": 2.998, "c": 8.444}, "sites": [["Fe", "2a", 0, 0, 0], ["Al", "4e", 0, 0, 0.3462]], "relaxed_in": "r²SCAN", "starting_structure": "a calculated one, made by putting other elements into a structure from the Materials Project or the Crystallography Open Database and relaxing it with the learned potential PET-OMat"}, "ground_state": {"method": "r²SCAN", "program": "dft", "energy_above_hull_meV_per_atom": 0, "magnetic_order": "antiferromagnetic"}, "notes_on_the_results": {"notes": ["BoltzTraP2 interpolated the bands from 2849 irreducible k-points. The sums over the Fermi surface are at 300 K, without spin–orbit coupling, averaged over magnetic domains. The plasma frequency is Drude's, unscreened. All electrons are taken to have one mean free path λ, which isn't calculated. Correlations that make electrons heavier are left out. The figures below failed a check, so they are only a guide, and aren't given as values.", "The plasma frequency is 0.22 eV in the ab plane and 0.27 along c, with a root mean square of 0.24. The root-mean-square velocity is 2.30 × 10⁵ m/s.", "The resistivity times λ is 2300 × 10⁻¹⁶ Ω m² in the ab plane and 1800 along c, with a harmonic mean of 2100. A product of over 999 isn't given as a value, since it is only rough, and the k-mesh's noise can make it far too low.", "With under 0.02 states per eV and atom at the Fermi level the sums are unsure, since the k-meshes may miss or misjudge such small pockets of carriers. The valence and conduction bands overlap by next to nothing, if at all, so the number of carriers depends strongly on the temperature.", "A plasma frequency under 0.2 eV may be mostly the k-mesh's noise.", "The remaining notes are on the crystal's structure and ground state.", "Learned potentials relaxed some other structures of this formula and put them higher, and DFT didn't calculate them, so one may still be lower."]}, "run_times": {"this_property": ["r²SCAN single point with band energies, 8 runs (6 atoms, 1,152 k-points, spin-polarised): from 7 s (bands at 170 k-points) to 15 s (bands at 1,425 k-points) on 16 vCPUs (AMD EPYC), summing to 84 s.", "BoltzTraP2, band interpolation and Boltzmann transport, 4 runs (6 atoms, 6 bands): from 4 s (170 irreducible k-points) to 70 s (2,849 irreducible k-points) on 4 vCPUs (AMD EPYC), summing to 90 s.", "Together these used 28 vCPU-minutes."]}}